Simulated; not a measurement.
{"formula": "Cu3Ti2Ta2O12", "space_group": "C2/m", "property": "band gap", "method": {"name": "HSE06, without phonons or spin–orbit coupling, but for the values that name the coupling", "program": "dft", "known_error": "In our tests on nine magnetic oxides of copper, HSE06's gap was always wider than the measured one, by 1.4 eV on average."}, "notes": ["Whether the gap is direct is judged in the zone of the magnetic cell, which is twice as large as the crystal's primitive cell and folds its bands.", "Excitations within a partly filled d shell can absorb light far below this gap.", "That is with the moments along c, and is only an estimate, since a magnet's band edges may be other states in the two methods.", "The remaining notes are on the crystal's structure and ground state.", "r²SCAN can choose the wrong magnetic order, or give one to a crystal that really has none."], "values": {"band_gap_eV": 3.25, "gap_type": "indirect", "least_direct_gap_eV": 3.4, "band_gap_with_spin_orbit_eV": 3.24, "sizes_of_the_largest_moments_within_atomic_spheres_μB": {"Cu": 0.74}}, "structure": {"cell": {"a": 10.456, "b": 7.441, "c": 7.433, "beta": 134.67}, "sites": [["Cu", "2a", 0, 0, 0], ["Cu", "2b", 0, 0.5, 0], ["Cu", "2c", 0, 0, 0.5], ["Ti", "4e", 0.25, 0.25, 0], ["Ta", "4f", 0.25, 0.25, 0.5], ["O", "4i", 0.3155, 0, 0.0034], ["O", "4i", 0.3201, 0, 0.6305], ["O", "8j", 0.0004, 0.1886, 0.6826], ["O", "8j", 0.1887, 0.1824, 0.1885]], "relaxed_in": "r²SCAN", "starting_structure": "a calculated one from the Materials Project"}, "ground_state": {"method": "r²SCAN", "program": "dft", "energy_above_hull_meV_per_atom": 24, "band_gap_eV": 1.23, "band_gap_with_spin_orbit_eV": 1.22, "magnetic_order": "antiferromagnetic"}, "notes_on_the_results": {"notes": ["The gap with spin–orbit coupling is HSE06's, less the 0.01 eV that the coupling takes from the gap in r²SCAN on this structure."]}, "run_times": {"this_property": ["HSE06 single point with band energies (38 atoms, 3×3×3 k-mesh, bands at 7 k-points, spin-polarised): 75 s on 32 vCPUs (AMD EPYC)."]}}